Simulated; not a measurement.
{"formula": "Mg2SiO4", "space_group": "Pnma", "property": "the elastic constants, and the bulk, shear and Young's moduli", "method": {"name": "small strains, starting from the crystal as relaxed in PBE+D3", "program": "our DFT code", "run_in": "PBE+D3", "as_run": ["Our DFT code strained the relaxed crystal, in PBE+D3."], "in_general": "The cell is strained slightly along each independent direction, its atoms are relaxed, and the elastic constants are read from the stresses, in the ground state's own method and magnetic order. The moduli are Hill's means for a dense polycrystal at 0 K. They say how a perfect crystal gives at first, and nothing of when it yields or breaks. Our DFT code, VASP or ABINIT gives the forces and stresses, and our own scripts fit the constants to them. Outside our DFT code they also relax the atoms, and they correct VASP's stress for its cutoff."}, "notes": ["Our DFT code strained the relaxed crystal, in PBE+D3."], "values": {"bulk_modulus_in_GPa": 126, "shear_modulus_in_GPa": 79, "Young's_modulus_in_GPa": 196}, "structure": {"cell": {"a": 10.198, "b": 5.988, "c": 4.769}, "sites": [["Mg", "4a", 0, 0, 0], ["Mg", "4c", 0.2231, 0.25, 0.4908], ["Si", "4c", 0.406, 0.25, 0.9259], ["O", "4c", 0.0542, 0.25, 0.7226], ["O", "4c", 0.4082, 0.25, 0.2668], ["O", "8d", 0.1636, 0.5318, 0.2756]], "relaxed_in": "PBE+D3", "starting_structure": "a measured one from the Crystallography Open Database"}, "notes_on_the_results": {"notes": ["Elastic constants in GPa (atoms relaxed under strains of about 1%, x along a and y in the plane of a and b): C₁₁ = 195, C₁₂ = 71.1, C₁₃ = 67.2, C₂₂ = 228, C₂₃ = 68.4, C₃₃ = 316, C₄₄ = 78.3, C₅₅ = 79.4, C₆₆ = 66.0.", "A polycrystal, by Hill's mean: bulk modulus 126 GPa, shear modulus 78.8 GPa, Young's modulus 196 GPa, Poisson's ratio 0.24."]}, "run_times": {"this_calculation": ["Our DFT code, PBE+D3 relaxation in a fixed cell for the elastic constants, 7 runs (28 atoms, 90 k-points): from 7 s (3 steps) to 36 s (6 steps) on 16 vCPUs, summing to 2.4 min."]}}